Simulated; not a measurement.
{"title": "Selective deposition: RuCp₂ [bis(cyclopentadienyl)ruthenium] on a layer of the inhibitor AcOH [acetic acid] on bare Cu(111)", "layer": {"each_molecule_binds_by": "AcOH → C₂H₃O₂* + ½ H₂", "molecules_in_the_full_cell": 10, "molecules_per_nm2": 6.7, "note": "The layer is taken as given here, whether or not it would form and last at a process's temperature."}, "notation": "A star marks what is bound to the surface, and an inhibitor's group is written as its formula in square brackets.", "series": [{"series": "Selective deposition: RuCp₂ [bis(cyclopentadienyl)ruthenium] on a layer of AcOH [acetic acid] on each surface", "what_changes": "the surface"}, {"series": "Selective deposition: each precursor on a layer of AcOH [acetic acid] on bare Cu(111)", "what_changes": "the precursor"}, {"series": "Selective deposition: RuCp₂ [bis(cyclopentadienyl)ruthenium] on a layer of each inhibitor on bare Cu(111)", "what_changes": "the inhibitor"}], "method": {"slab": "The slab was cut from the bulk crystal, with 4 atomic layers. The lowest 2 are held at the bulk's places. Its pattern was then repeated in a wider cell. Learned potentials proposed the layer's packing. For this record DFT relaxed all but the 54 held atoms of the slab's 178 (Cu₁₀₈C₂₀H₃₀O₂₀), in a periodic cell of 13.08 by 13.08 Å at 120° (1.48 nm²) that is 30 Å high. Those atoms and that height are the full layer's.", "dft": "Plane-wave PAW DFT, with a cutoff of 540 eV (around which the plane waves fade out), a 2×2 mesh of k-points shifted from Γ by 0.5 and 0.5 of a step, Gaussian smearing of 0.2 eV and a dipole correction. Each gas is one molecule in a box, at the same cutoff. Structures were converged on r²SCAN+rVV10's own forces, to 0.05 eV/Å, or at worst 0.1, unless a doubt says otherwise, by our optimiser, in which a learned potential only chooses the next point. Each energy is then a single point with a search for lower electronic states, magnetic ones included. The values in optB88-vdW and rev-vdW-DF2 are such single points on r²SCAN+rVV10's structures, and not those methods' own minima or saddles.", "search": "The structures were proposed by the potential PET-MAD (PET-MAD-S 1.6, learned from r²SCAN without spin), with D3(BJ) added. For binding, the whole precursor was dropped on the layer from up to 28 starts, and the lowest were briefly annealed with the layer. A reaction's own start counts as bound too, unless the potential's way in to it has a hump that would hinder it. A lower start behind such a hump is noted, or listed as a reaction if it binds by over 1.8 eV. Each search's energies count from the lowest, in DFT, of a few forms of the layer alone, among them any lower one that it had itself made. These reactions were searched, unless a note says otherwise: the sort that is fastest on the clean face and up to two others, at the roomiest places that the layer leaves, and the likeliest of a few sorts of attack on the inhibitor. For each, the precursor was lowered into the layer from up to 28 starts, held with its bonds half made, and annealed. The lowest structures were climbed to saddles, or scanned along those bonds. Where the top was low, the precursor was also drawn back out by stages, to look for a higher point on its way in. DFT then converged the best path's top and its products, but didn't follow the path between them. A saddle has a negative curvature in DFT along the reacting bonds, and may have soft unstable motions besides. Where none was reached, the top is a structure that springs held, without the springs' energy, which can lie above or below the true saddle. Where the way in has a top too, the values are for the one whose free energy at 500 K is estimated to be higher, and each rate takes whichever is higher by its own method and temperature. One search or more was repeated with springs that keep the face's reacting atoms or the attacked inhibitor in place, as its first path had strayed. That can also bar a real path, such as one that pulls an atom out of the face. A second learned potential also annealed some of the best structures, and its structure is used where DFT found that clearly lower. A lower pose or path, or another reaction altogether, may exist.", "states": "All of these are r²SCAN+rVV10's, unless a key names another method. An atom's number is its place in the cell, and a bonded neighbour is any atom within about 1.3 times the sum of the covalent radii, which at a saddle can be a mere contact. Energies count from the surface before the step, with any arriving gas far away. The dipole is the whole cell's, and is positive where its positive end is on top. The room above a site is the mean distance to the inhibitors' nearest heavy atom from points 1.5, 3 and 4.5 Å above it, each counted up to 6 Å. Positions are those of the precursor and the atoms that hold it, with the vacuum along +z.", "rates": "Rates are by transition-state theory, from each named method's energies on r²SCAN+rVV10's structures, with a value for each temperature. The spread is the range of the methods' logarithms. rev-vdW-DF2 and optB88-vdW are close kin, so their agreement shows little. Gases are ideal, with their translation, rigid rotation, symmetry number and spin. Estimated vibrations come from a rule of ours, which turns a gas's rigid motions into soft vibrations and is fitted to calculated ones, so their prefactors are only typical ones. On 919 calculated states, most of them outside that fit, it misses the free energy's thermal part by 12% on average (about 13-fold in a rate at 280 °C), and by far more with bulky ligands, so it's shifted to match a like calculated state where there is one. For a bulky precursor that is bonded or reacting on an insulator's layer, that shift instead comes from fits of ours to how tightly its structure is held, made on about 4,000 calculated states. With each face left out in turn, they miss those states' thermal part by 5% on average (about threefold in a rate at 250 °C). They're less sure in the most crowded states, and at a top that is no saddle. On a conductor's layer the same fits are used, and are less sure, since they were made on insulators. They're corrected there by half of their mean miss on the clean face, for that precursor or else for others. Every site is taken to cover 0.2 nm², to match the calculated one, to ignore its neighbours and to trap each molecule that strikes it while it's empty. Desorption follows from that by detailed balance. “At once” marks a constant over kT/h, about 10¹³ s⁻¹, where this theory fails and no spread is given. A reaction's rate is how fast an unreacted site is converted for good, if that were its only reaction. A product can fall back until its by-product leaves, or until a further step uses it up, which is assumed to take a second. Only the time that a site spends unreacted is counted, so a rate can exceed that step's. An H atom that splits off an arriving molecule on a metal is assumed not to return. The rate includes the wait for a molecule, so it can't exceed the collisions, and methods that all reach that limit may still differ on the barrier. Tunnelling, other conformers and a weakly bound molecule's free gliding are left out, so the spread isn't the whole error. These are single steps on an ideal face, and not rates of growth."}, "known_errors": ["This method's transition states missed our check against measurements: r²SCAN+rVV10 put 18 of 19, mostly of small molecules on silicon and metals, lower against the gas than experiments do, and was off by 0.38 eV on average (76% of their mean size, or 3.7 decades in a rate at 250 °C), and rev-vdW-DF2 by 0.30 eV (59%). A second check judged r²SCAN+rVV10's mean errors by pass marks that we fixed beforehand. Its measurements are mostly of small molecules, and its desorptions mostly of weakly bound ones, near 200 K. The 55 free-energy barriers to desorption from metals were 22% off, mostly too high, which passes, but is no better than guessing one value for all (rev-vdW-DF2 was 30% off, mostly too low, and misses). Without Au and Ag r²SCAN+rVV10's error is 32%, which would miss. The 31 on bare oxides and graphite were 18% off, which passes (rev-vdW-DF2 was 29% off, and misses). The 20 prefactors of desorption were 1.5 decades off, mostly too high, which only just passes, but is no better than guessing one value for all. The 16 free-energy barriers to a first reaction on metals were 26% off, mostly too low, which misses (rev-vdW-DF2 was 26% off, mostly too low, and misses). The 14 free-energy barriers to a layer's decomposition on metals were 51% off, mostly too high, which misses, and is no better than guessing one value for all (rev-vdW-DF2 was 50% off, and misses). The worst was four times too high, in a perfect layer that left its fragments no free site, and 3 more layers gave no value. The 10 chances that a precursor reacts at a collision were 4.2 decades off, too high in 8, which misses, and is no better than guessing one value for all (rev-vdW-DF2 was 4.0 decades off, too high in 8, and misses). About half of those references are our estimates from the dose that saturates a face, whereas the calculation is for its best site. The 12 chances that H₂ or CH₄ reacts at a collision with a metal were 1.6 decades off, too high in 12, which passes (rev-vdW-DF2 was 1.0 decades off, too high in 10, and passes). The 43 full layers' densities were 27% off, which misses. On metals the outcome was right for 42 of 43 molecules that react on heating, and 18 of 27 that leave whole, which misses. Another 5 of its slowest cases hadn't ended. No rate was checked for a precursor of Mo, Ru or Hf, on a native oxide, or for any precursor on a layer.", "The layer is one packing in a small periodic cell, on an ideal slab, and a missing molecule repeats in every cell. A real layer has a range of gaps, and boundaries and dirt, and can spread aside to make room. A co-reactant can also change it, as by hydrolysing a silane's remaining ligands. So these numbers don't say whether a real film grows. No barrier in a layer has been checked against a measurement.", "Forty cases on layers were searched again, from another seed and with twice the effort. In r²SCAN+rVV10, 76 bound states moved by 0.06 eV on average (5% of the binding), and three were lower by 0.2 to 0.9 eV. 126 reactions' tops moved by 0.15 eV (13% of their mean distance from the gas's level): 12 were lower by 0.2 to 1.3 eV, and 14 higher by 0.2 to 1.0. So the fastest rate at 250 °C moved over a hundredfold on 17 of 75 faces. Both searches share their potentials and their rules for sites, and can miss the same path.", "Outside the rates, energies are electronic ones, extrapolated to no smearing, with no zero-point, thermal or entropy terms and no spin–orbit coupling. They hold for this slab and coverage, and the slab's size wasn't varied for this case.", "These are calculated steps on ideal slabs, and no forecast of whether or where a film grows, even where the methods agree. A rule that we built on such steps called 22 of 50 published cases of selective deposition rightly (44%), where always saying “no selectivity” gets 25."], "on_the_full_layer": {"the_layer_alone": {"room_above_the_roomiest_site_Å": 1.8, "work_function_eV": 3.41, "dipole_e_Å": 1.24}, "binding": {"value": {"quantity": "adsorption energy of the whole precursor, which is negative where it binds", "eV": {"r²SCAN+rVV10": -0.45, "optB88-vdW": -0.55, "rev-vdW-DF2": -0.36}, "agreement": "The slab's 3 methods with dispersion agree on the sign, and span 0.19 eV, or 42% of r²SCAN+rVV10's value."}, "held_by": "no bond or hydrogen bond, going by distances", "shortest_distances_Å": {"its H to an inhibitor's H": 2.26}, "height_of_its_Ru_above_the_undisturbed_layer's_highest_heavy_atom_Å": 3.6, "bader_charge_of_the_bound_molecule_e": 0.0}, "reactions": [{"sort": "scission of one of its C–H bonds", "equation": "RuCp₂ → C₁₀H₉Ru* + H*, by C–H scission", "outcome": "Its products didn't keep their bonds as DFT relaxed them."}, {"sort": "an attack at the O that anchors the inhibitor, with a ligand going to the face's Cu", "equation": "[C₂H₃O₂]* + RuCp₂ → C₅H₅* + [C₂H₃O₂]Ru(C₅H₅)*", "outcome": "Its products didn't keep their bonds as DFT relaxed them."}], "not_searched": ["The clean face's reaction RuCp₂ → Ru(C₅H₅)* + C₅H₅* wasn't searched here."], "rates": {"celsius": [150, 250, 350], "gas_pressure_Pa": 10, "log10_collisions_with_a_site_per_second": [4.2, 4.2, 4.1], "the_whole_molecule": {"vibrations": "estimated", "entropy_of_adsorption_J_per_mol_K_at_250_C_and_1_bar": -160, "desorption": {"log10_rate_constant_per_second": {"r²SCAN+rVV10": [12.3, "at once", "at once"], "rev-vdW-DF2": ["at once", "at once", "at once"], "optB88-vdW": [11.1, 12.1, 12.8]}}, "log10_share_of_sites_taken_if_it_did_not_react": {"r²SCAN+rVV10": [-8.1, -8.9, -9.4], "rev-vdW-DF2": [-9.1, -9.7, -10.1], "optB88-vdW": [-6.9, -7.9, -8.6], "spread": [2.2, 1.8, 1.5]}}}, "notes_on_the_results": {"doubts": ["No reaction with lasting products was found, which doesn't show that there is none."]}}, "on_the_layer_with_one_molecule_missing": {"the_layer_alone": {"room_above_the_roomiest_site_Å": 2.8, "work_function_eV": 3.36, "dipole_e_Å": 1.28}, "binding": {"value": {"quantity": "adsorption energy of the whole precursor, which is negative where it binds", "eV": {"r²SCAN+rVV10": -0.64, "optB88-vdW": -0.74, "rev-vdW-DF2": -0.5}, "agreement": "The slab's 3 methods with dispersion agree on the sign, and span 0.24 eV, or 38% of r²SCAN+rVV10's value."}, "held_by": "no bond or hydrogen bond, going by distances", "shortest_distances_Å": {"its Ru to an inhibitor's H": 3.1}, "height_of_its_Ru_above_the_undisturbed_layer's_highest_heavy_atom_Å": 2.6, "bader_charge_of_the_bound_molecule_e": 0.02}, "reactions": [{"sort": "scission of one of its C–H bonds", "equation": "RuCp₂ → C₁₀H₉Ru* + H*, by C–H scission", "outcome": "DFT converged a saddle.", "doubts": ["Some of these results are doubtful; see the notes after them."], "values": [{"quantity": "energy of the saddle, from the layer and the gas apart", "eV": {"r²SCAN+rVV10": 1.74, "optB88-vdW": 2.02, "rev-vdW-DF2": 2.22}, "agreement": "The slab's 3 methods with dispersion agree on the sign, and span 0.48 eV, or 28% of r²SCAN+rVV10's value."}, {"quantity": "barrier, from the bound precursor to the saddle", "eV": {"r²SCAN+rVV10": 2.38, "optB88-vdW": 2.76, "rev-vdW-DF2": 2.73}, "agreement": "The slab's 3 methods with dispersion span 0.38 eV, or 16% of r²SCAN+rVV10's value."}, {"quantity": "that top less the same reaction's on the clean face, each from its own reactants apart, in its own cell and at its own best site, which needn't be the same one", "eV": {"r²SCAN+rVV10": 1.52, "optB88-vdW": 1.62, "rev-vdW-DF2": 1.76}, "agreement": "The slab's 3 methods with dispersion agree on the sign, and span 0.24 eV, or 16% of r²SCAN+rVV10's value."}, {"quantity": "reaction energy with all the products on the surface, from the layer and the gas apart", "eV": {"r²SCAN+rVV10": 1.4, "optB88-vdW": 1.75, "rev-vdW-DF2": 1.98}, "agreement": "The slab's 3 methods with dispersion agree on the sign, and span 0.58 eV, or 41% of r²SCAN+rVV10's value."}], "states": [{"state": "the reaction's top", "energy_eV": 1.74, "lengths_Å": {"C173–H178": 1.82, "H178–Cu83": 1.58, "C173–Cu83": 2.01}, "height_of_its_Ru_above_the_undisturbed_layer's_highest_heavy_atom_Å": 0.3, "bonded_neighbours_Å": {"Cu83": "H178 1.58, C173 2.01, 9 Cu at 2.45 to 2.67", "C173": "C177 1.43, C174 1.44, Cu83 2.01, Ru172 2.30", "H178": "Cu83 1.58"}, "bader_charges_e": {"Cu83": 0.19, "C173": -0.29, "H178": -0.07}, "work_function_eV": 3.56, "dipole_e_Å": 1.13}, {"state": "the products on the surface", "energy_eV": 1.4, "lengths_Å": {"C173–H178": 2.72, "H178–Cu83": 1.68, "C173–Cu83": 1.98}, "height_of_its_Ru_above_the_undisturbed_layer's_highest_heavy_atom_Å": 0.1, "bonded_neighbours_Å": {"Cu83": "H178 1.68, C173 1.98, 9 Cu at 2.42 to 2.81", "C173": "C177 1.44, C174 1.44, Cu83 1.98, Ru172 2.31", "H178": "Cu82 1.65, Cu94 1.68, Cu83 1.68"}, "bader_charges_e": {"Cu83": 0.27, "C173": -0.34, "H178": -0.25}, "work_function_eV": 3.62, "dipole_e_Å": 1.08}], "positions_Å": {"the reaction's top": "Cu83 -1.48 2.46 12.35; Ru172 -1.75 2.82 16.50; C173 -1.37 2.16 14.34; C174 -1.99 1.12 15.10; C175 -1.14 0.78 16.20; C176 -0.01 1.66 16.16; C177 -0.17 2.53 15.04; H178 -2.06 3.53 13.36; H179 -2.90 0.59 14.85; H180 -1.32 0.01 16.93; H181 0.80 1.67 16.87; H182 0.47 3.34 14.74; C183 -3.32 4.26 17.06; C184 -2.06 4.90 17.12; C185 -1.26 4.22 18.09; C186 -2.04 3.15 18.62; C187 -3.32 3.17 17.99; H188 -4.09 4.53 16.35; H189 -1.77 5.74 16.52; H190 -0.25 4.47 18.38; H191 -1.72 2.44 19.38; H192 -4.13 2.49 18.19"}, "notes_on_the_results": {"doubts": ["Its saddle wasn't followed down to the reactants and the products.", "The search moved inhibitors by up to 2.0 Å across the face, and the energies include that. No barrier to those moves was calculated, so the layer may block more than this shows."]}}, {"sort": "an attack at the O that anchors the inhibitor, with a ligand going to the face's Cu", "equation": "[C₂H₃O₂]* + RuCp₂ → C₅H₅* + [C₂H₃O₂]Ru(C₅H₅)*", "outcome": "Its products didn't keep their bonds as DFT relaxed them."}], "not_searched": ["The clean face's reaction RuCp₂ → Ru(C₅H₅)* + C₅H₅* wasn't searched here."], "rates": {"celsius": [150, 250, 350], "gas_pressure_Pa": 10, "log10_collisions_with_a_site_per_second": [4.2, 4.2, 4.1], "the_whole_molecule": {"vibrations": "estimated", "entropy_of_adsorption_J_per_mol_K_at_250_C_and_1_bar": -160, "desorption": {"log10_prefactor_per_second_at_250_C": 16.3, "arrhenius_activation_energy_eV_at_250_C": {"r²SCAN+rVV10": 0.53, "rev-vdW-DF2": 0.39, "optB88-vdW": 0.62}, "log10_rate_constant_per_second": {"r²SCAN+rVV10": [10.0, 11.2, 12.0], "rev-vdW-DF2": [11.7, 12.6, "at once"], "optB88-vdW": [8.8, 10.3, 11.2], "spread": [2.9, 2.3, null]}}, "log10_share_of_sites_taken_if_it_did_not_react": {"r²SCAN+rVV10": [-5.8, -7.0, -7.9], "rev-vdW-DF2": [-7.4, -8.4, -9.0], "optB88-vdW": [-4.6, -6.1, -7.1], "spread": [2.8, 2.3, 1.9]}}, "reactions": [{"equation": "RuCp₂ → C₁₀H₉Ru* + H*, by C–H scission", "note": "By r²SCAN+rVV10 at 150 °C its H could return within a second, so its rate holds only if that H is carried off.", "vibrations": "estimated", "over_its_transition_state_from_the_bound_molecule": {"log10_prefactor_per_second_at_250_C": 11.0, "arrhenius_activation_energy_eV_at_250_C": {"r²SCAN+rVV10": 2.22, "rev-vdW-DF2": 2.57, "optB88-vdW": 2.61}, "log10_rate_constant_per_second": {"r²SCAN+rVV10": [-15.5, -10.5, -7.0], "rev-vdW-DF2": [-19.6, -13.8, -9.8], "optB88-vdW": [-20.1, -14.2, -10.1], "spread": [4.6, 3.7, 3.1]}}, "log10_reverse_rate_constant_per_second": {"r²SCAN+rVV10": [9.1, 9.8, 10.3], "rev-vdW-DF2": [10.2, 10.7, 11.0], "optB88-vdW": [9.9, 10.4, 10.8], "spread": [1.1, 0.9, 0.7]}, "log10_chance_that_a_colliding_molecule_reacts_before_it_leaves": {"r²SCAN+rVV10": [-25.5, -21.7, -19.0], "rev-vdW-DF2": [-31.3, -26.4, -23.0], "optB88-vdW": [-28.9, -24.4, -21.3], "spread": [5.8, 4.7, 4.0]}, "log10_rate_per_site_per_second": {"r²SCAN+rVV10": [-21.3, -17.5, -14.9], "rev-vdW-DF2": [-27.1, -22.2, -18.8], "optB88-vdW": [-24.7, -20.3, -17.2], "spread": [5.8, 4.7, 3.9]}}]}}, "run_times": ["annealing of the layer with the learned potential PET-MAD and D3(BJ), 2 runs (171 to 178 atoms): 677 to 1,304 s each on 16 vCPUs (AMD EPYC).", "search for the precursor's poses on the layer with the learned potential PET-MAD and D3(BJ), 2 runs (192 to 199 atoms): 883 to 1,040 s each on 16 vCPUs (AMD EPYC).", "search for the precursor's reaction in the layer with the learned potential PET-MAD and D3(BJ), 6 runs (192 to 199 atoms): 3,120 to 4,812 s each on 16 vCPUs (AMD EPYC).", "r²SCAN+rVV10 relaxation of a molecule in the DFT code, with the learned potential PET-MAD choosing the steps (21 atoms): 28 s on 8 vCPUs (AMD EPYC).", "r²SCAN+rVV10 single point of a molecule in the DFT code, with a search for lower electronic states (21 atoms): 63 s on 8 vCPUs (AMD EPYC).", "r²SCAN+rVV10 relaxation, with the learned potential PET-MAD choosing the steps, 15 runs (171 to 199 atoms): 133 to 6,214 s each on 16 vCPUs (AMD EPYC, Intel Xeon).", "anneals by molecular dynamics, and relaxations with a learned potential, and not DFT, 4 runs (192 to 199 atoms): 91 to 190 s each on one shared H100.", "r²SCAN+rVV10 single point, with a search for lower electronic states, 7 runs (171 to 199 atoms): 1,426 to 4,483 s each on 16 vCPUs (AMD EPYC, Intel Xeon).", "rev-vdW-DF2 single point, with a search for lower electronic states, 5 runs (171 to 192 atoms): 756 to 3,284 s each on 16 vCPUs (AMD EPYC, Intel Xeon).", "optB88-vdW single point, with a search for lower electronic states, 5 runs (171 to 192 atoms): 581 to 1,016 s each on 16 vCPUs (AMD EPYC, Intel Xeon).", "rev-vdW-DF2 single point of a molecule in the DFT code, with a search for lower electronic states (21 atoms): 24 s on 8 vCPUs (AMD EPYC).", "optB88-vdW single point of a molecule in the DFT code, with a search for lower electronic states (21 atoms): 28 s on 8 vCPUs (AMD EPYC).", "a run of the DFT code that needed more memory, 2 runs (199 atoms): 1,083 to 1,995 s each on 16 vCPUs (AMD EPYC, Intel Xeon).", "rev-vdW-DF2 single point, with a search for lower electronic states (199 atoms): 462 s on 32 vCPUs (AMD EPYC).", "optB88-vdW single point, with a search for lower electronic states (199 atoms): 1,333 s on 32 vCPUs (Intel Xeon).", "r²SCAN+rVV10 search for a saddle in the DFT code, with the learned potential PET-MAD choosing the steps, 2 runs (192 atoms): 747 to 1,194 s each on 16 vCPUs (AMD EPYC, Intel Xeon)."]}